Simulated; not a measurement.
{"formula": "Ca2HfZrO6", "space_group": "P2_1/c", "property": "lattice thermal conductivity", "of": {"temperature_K": 300}, "method": {"name": "the phonons' Boltzmann equation with three-phonon, four-phonon and isotope scattering, and wave-like tunnelling between branches, on forces from r²SCAN", "program": "The DFT code, phono3py 4.13 and FourPhonon 1.3, with our own scripts for the force constants", "known_error": "In our test of r²SCAN near 300 K on 44 crystals that are bonded in three dimensions, it lay typically 13% above single crystals' measured values and 50% above polycrystals', and one in ten was off by a factor of 2."}, "notes": ["Hf and Zr are ordered here on sites with like surroundings, over which a real sample may mix them at random. The conductivity is the ordered model's. Scattering by disorder is left out, so the disordered alloy's may be several times lower, above all where it mixes unlike masses.", "The conductivity is a mean over directions, for the perfect lattice as it is at 0 K, whether or not that survives to this temperature.", "The force constants were fitted to the forces in 70 randomly displaced supercells, with Born charges found by perturbation theory with r²SCAN.", "The strongest bonds set the cubic forces' share, which says little of a loosely held atom.", "The carriers' medians are weighted by the heat that each mode carries, and that of the free path needn't be the product of the other two. These medians follow whichever modes still carry the heat, so more scattering can raise them.", "Branches are counted from the lowest at each wavevector.", "The phonons' mesh has 315 wavevectors, and a listed mode's share of the heat is that of all its equivalent wavevectors together. The modes nearest Γ also stand for the longer waves that the mesh misses, so their shares, and those of the lowest frequencies, depend on the mesh.", "Tunnelling between branches is in the conductivity, and is left out of the shares of the heat and of the medians.", "An element's sites are numbered in the order in which the structure lists them.", "Wavevectors q are in the reciprocal axes of the conventional cell.", "The values leave out spin–orbit coupling.", "The remaining notes are on the crystal's structure and ground state.", "The gap in r²SCAN is typically 20 to 30% too narrow, by our tests."], "structure": {"cell": {"a": 5.567, "b": 5.753, "c": 9.737, "beta": 124.85}, "sites": [["Ca", "4e", 0.2367, 0.051, 0.7501], ["Hf", "2a", 0, 0, 0], ["Zr", "2d", 0.5, 0, 0.5], ["O", "4e", 0.1407, 0.2016, 0.4436], ["O", "4e", 0.2449, 0.6998, 0.444], ["O", "4e", 0.3549, 0.0401, 0.2489]], "relaxed_in": "r²SCAN", "starting_structure": "a calculated one from the Alexandria database"}, "values": {"conductivity_W_per_m_K": 4.5, "conductivity_by_axis_W_per_m_K": {"a": 4.4, "b": 3.9, "c": 4.8}, "principal_conductivities_W_per_m_K": [3.9, 4.4, 5.1], "isotopically_pure_conductivity_W_per_m_K": 4.5, "conductivity_in_100_nm_grains_W_per_m_K": 3.3, "conductivity_by_axis_within_one_100_nm_grain_W_per_m_K": {"a": 3.2, "b": 2.9, "c": 3.5}, "frequency_below_which_heat_is_carried_in_100_nm_grains_cm-1": {"50%": 82, "90%": 308}, "percent_of_heat_by_the_lowest_three_branches_in_100_nm_grains": 59, "lattice_thermal_diffusivity_mm2_per_s": 1.7, "isochoric_heat_capacity_MJ_per_m3_K": 2.6, "heat_carriers": {"median_free_path_nm": 38, "median_speed_km_per_s": 3.4, "median_lifetime_ps": 8.0, "percent_of_heat_capacity_that_carries_half_the_heat": 0.49}, "frequency_below_which_heat_is_carried_cm-1": {"50%": 64, "90%": 256}, "percent_of_heat_by_frequency_cm-1": {"0 to 50": 27, "50 to 100": 46, "100 to 150": 9, "150 to 200": 5, "200 to 250": 3, "250 to 300": 3, "300 to 350": 2, "350 to 400": 2, "over 400": 3}, "percent_of_heat_by_branch": {"1": 27, "2": 20, "3": 23, "4": 3, "5": 1, "6": 1, "7 to 60": 23}, "modes_that_carry_the_most_heat": [{"branch": 3, "at": "q = (0, 0, 1/5)", "equivalent_wavevectors": 2, "frequency_cm-1": 60, "speed_km_per_s": 6.8, "lifetime_ps": 17, "percent_of_heat": 3.8}, {"branch": 3, "at": "q = (0, 1/7, 0)", "equivalent_wavevectors": 2, "frequency_cm-1": 61, "speed_km_per_s": 6.9, "lifetime_ps": 14, "percent_of_heat": 3.6}, {"branch": 3, "at": "q = (1/9, 0, −1/5)", "equivalent_wavevectors": 2, "frequency_cm-1": 51, "speed_km_per_s": 6.5, "lifetime_ps": 19, "percent_of_heat": 3.5}, {"branch": 1, "at": "q = (0, 0, 1/5)", "equivalent_wavevectors": 2, "frequency_cm-1": 32, "speed_km_per_s": 3.6, "lifetime_ps": 56, "percent_of_heat": 3.5}, {"branch": 3, "at": "q = (1/9, 0, 0)", "equivalent_wavevectors": 2, "frequency_cm-1": 55, "speed_km_per_s": 6.4, "lifetime_ps": 18, "percent_of_heat": 3.5}, {"branch": 1, "at": "q = (1/9, 0, −1/5)", "equivalent_wavevectors": 2, "frequency_cm-1": 30, "speed_km_per_s": 3.9, "lifetime_ps": 41, "percent_of_heat": 2.7}, {"branch": 3, "at": "q = (0, 1/7, 1/5)", "equivalent_wavevectors": 4, "frequency_cm-1": 82, "speed_km_per_s": 6.1, "lifetime_ps": 8.1, "percent_of_heat": 2.5}, {"branch": 1, "at": "q = (1/9, 0, 0)", "equivalent_wavevectors": 2, "frequency_cm-1": 33, "speed_km_per_s": 3.9, "lifetime_ps": 33, "percent_of_heat": 2.3}], "heat_capacity_weighted_anharmonic_linewidth_percent_of_frequency": 2.5, "cubic_forces_at_classical_thermal_displacements_percent_of_harmonic": 15, "four_phonon_percent_of_heat_carrying_phonons_scattering": 12, "tunnelling_percent_of_conductivity": 13}, "ground_state": {"method": "r²SCAN", "program": "dft", "energy_above_hull_meV_per_atom": 0, "magnetic_order": "none"}, "notes_on_the_results": {"notes": ["The direction of the lowest principal value lies along b.", "The conductivity would be 14% higher without four-phonon scattering, and unchanged in the relaxation-time approximation.", "Our own correction for the longest sound waves, which phono3py's mesh samples poorly, gives 16% of the conductivity.", "The grains' walls are taken to scatter every phonon. The conductivity in grains includes 0.59 W/(m K) of tunnelling, which was calculated again with the walls' scattering added to the modes' widths. The values by axis within one grain include tunnelling.", "Tunnelling isn't calculated again for the mean values without four-phonon scattering and with one isotope of each element, but is held at 0.58 W/(m K).", "By the fitted force constants, the lowest optical mode at Γ is 90 cm⁻¹, with 40% of its kinetic energy on Hf, 40% on O (20% on O1 and 19% on O2) and 10% on Ca; and the lowest mode of the waves that double the cell, at q = (1/2, 1/2, 1/2), is 68 cm⁻¹, with 34% of its kinetic energy on Ca, 29% on O (13% on O1 and 13% on O2), 26% on Hf and 11% on Zr. A mode can be low because its atoms are heavy, so these shares needn't show which atom is held most loosely.", "A separate calculation of its harmonic spectrum, by frozen waves, found no imaginary mode at its own wavevectors."]}, "run_times": {"this_property": ["Drawing of randomly displaced supercells: 2 s on 4 vCPUs (AMD EPYC).", "r²SCAN single point, 74 runs: from 7 s (60 atoms, 2×2×2 k-mesh) to 31 s (100 atoms, 2×2×2 k-mesh) on 16 vCPUs (AMD EPYC), summing to 19 min.", "r²SCAN DFPT permittivity and Born charges with their ground state (20 atoms, 36 k-points, further k-points of its own for the field's response): 23 s on 16 vCPUs (AMD EPYC).", "phono3py and FourPhonon, phonon Boltzmann transport with three-phonon scattering and randomly sampled four-phonon processes, after a fit of force constants to given forces (20 atoms, 315 three-phonon q-points): 8.2 min on 16 vCPUs (AMD EPYC).", "Together these used 7.3 vCPU-hours."]}}